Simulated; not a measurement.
{"formula": "NpBr4F", "space_group": "I4/m", "property": "magnetic ground state among collinear orders", "method": {"name": "r²SCAN+rVV10", "program": "dft", "known_error": "On compounds of Ce, Yb and the actinides in our tests, it told rightly whether a magnet has a net moment or is an antiferromagnet in 29 of 41, and gave moments to 30 of 43 that have no magnetic order."}, "notes": ["The moments are spins alone, and a site's is that within a sphere whose radius is about 0.4 of its atom's shortest bond.", "The values with spin–orbit coupling rest on a further run, with no atom moved and the spins started along c. All the others leave it out. A small change in an actinide's spin doesn't show that the coupling matters little.", "A partly filled 5f shell has several states in r²SCAN, and a calculation can end in one that is up to 0.1 eV per atom above the lowest, with another gap and another ranking of the magnetic orders.", "The moments on neptunium are the spins alone, without the orbital moment, which opposes the spin and is usually as large or larger. The real moments on neptunium, and their order, may be quite different, or they may vanish.", "r²SCAN puts the filled 5f levels of neptunium too high and the empty ones too low, so the real gap may be much wider than r²SCAN's, as it was by 1.5 to 2 eV in our tests of three dioxides."], "caution": "Some of these results are doubtful; see the notes after them.", "structure": {"cell": {"a": 9.21, "c": 4.462}, "sites": [["Np", "2a", 0, 0, 0], ["Br", "8h", 0.0749, 0.2755, 0], ["F", "2b", 0, 0, 0.5]], "relaxed_in": "r²SCAN+rVV10", "starting_structure": "a calculated one from the Alexandria database"}, "values": {"magnetic_order": "ferromagnetic", "kind_of_order_is_decided_in_this_method": false, "net_moment_μB_per_formula_unit": 2.0, "magnetisation_T": 0.12, "site_moments_μB": {"Np": 2.19, "Br": -0.12}, "with_spin_orbit": {"sizes_of_spin_moments_μB": {"Np": 1.98}, "net_spin_moment_μB_per_formula_unit": 1.88}, "without_it_on_the_same_k_points": {"sizes_of_spin_moments_μB": {"Np": 2.19}, "net_spin_moment_μB_per_formula_unit": 2.0}, "list_of_orders_from_another_structure_or_filling": [{"order": "spins opposed in all of the Np–Np pairs at 4.43 Å and half at 6.86 Å", "energy_meV_per_magnetic_atom": -338}, {"order": "spins opposed in none of the Np–Np pairs at 4.43 Å and half at 6.86 Å", "energy_meV_per_magnetic_atom": -276}, {"order": "spins opposed in none of the Np–Np pairs at 4.43 Å and all at 6.86 Å", "energy_meV_per_magnetic_atom": -30}, {"order": "parallel spins", "energy_meV_per_magnetic_atom": 0}]}, "ground_state": {"method": "r²SCAN+rVV10", "program": "dft", "energy_above_hull_meV_per_atom": 63}, "notes_on_the_results": {"notes": ["By their coarse meshes of k-points, the list's energies can be several meV off.", "The magnetic order is undecided, since an order that lay near or below parallel spins in rougher runs has no final run on this structure. The values are for the lowest that has one. The pairs that F bridges at over 140° are Np–F–Np at 4.46 Å (180°).", "This is the lowest state found from 13 collinear starts. The list's distances and energies, per Np, are from rougher runs with fewer k-points, on the structure to which parallel spins first relaxed. With the two compared states relaxed and with the full k-points, the best other state lies 6.2 meV per Np higher. The list leaves out the state without moments, which lies at +825. In the list, the states at −30 and 0 are metals.", "Parallel spins gain 316 meV per Np on leaving the crystal's symmetry, under which the electrons share a degenerate level's orbitals equally. That comes from filling some of those orbitals rather than others, together with the distortion, and mostly from the filling if the atoms hardly move.", "Spin–orbit coupling, which the search of orders leaves out, splits an f shell's levels by itself, so the real crystal may gain nothing by distorting.", "A distortion to a lower symmetry shifts atoms by up to 0.02 Å, which is averaged out in the structure that is given.", "Another order, which lay 30 meV per Np below parallel spins in the rougher runs, has no final run on this state's structure. So their lead may be smaller.", "The list is from before parallel spins gained 316 meV per Np, so its differences hold much of that gain, and aren't couplings of the spins."]}}